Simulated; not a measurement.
{"formula": "Pd2PtAg", "space_group": "Cmmm", "property": "electron–phonon coupling and superconductivity", "method": {"name": "Harmonic phonons and their coupling to the electrons by linear response in PBEsol, with spin–orbit coupling, and then the isotropic Eliashberg equations, with an assumed μ* of 0.13, the conventional value (arXiv:cond-mat/9604124), which we take at the phonons' root mean square energy", "program": "dft", "known_error": "In our tests on 11 heavy superconductors it gave 0.4 to 3.4 times the measured transition temperatures, and typically 0.8 times."}, "notes": ["The mesh of phonons stands for a supercell 11 Å wide. The electrons' smearing of 0.4 eV, with which the phonons were calculated, can hide a weak charge-density wave. For the sums over the Fermi surface, the phonons and their coupling were interpolated onto a much denser mesh.", "A transition temperature of zero means that none was found down to 0.1 K.", "It's in PBEsol since we don't run r²SCAN's linear response with spin–orbit coupling."], "caution": "Some of these results are doubtful; see the notes after them.", "structure": {"cell": {"a": 5.629, "b": 7.932, "c": 2.767}, "sites": [["Pd", "4e", 0.25, 0.25, 0], ["Pt", "2c", 0.5, 0, 0.5], ["Ag", "2d", 0, 0, 0.5]], "relaxed_in": "r²SCAN", "starting_structure": "a calculated one, made by putting other elements into a structure from the Materials Project or the Crystallography Open Database and relaxing it with the learned potential PET-OMat"}, "values": {"electron_phonon_coupling_lambda": 0.25, "lambda_by_the_element_that_moves": {"Pd": 0.11, "Pt": 0.09, "Ag": 0.05}, "three_lowest_branches_share_of_lambda_percent": 44, "most_strongly_coupled_share_of_the_zone_that_gives_half_of_lambda_percent": 46, "superconducting_temperature_K": 0.0, "superconducting_temperature_at_other_mu_star_K": {"0.10": 0, "0.16": 0}, "superconducting_temperature_anisotropic_K": 0.0, "sommerfeld_coefficient_with_phonon_enhancement_mJ_per_K2_per_mol_of_formula_units": 12, "states_of_both_spins_at_fermi_level_per_eV_per_atom": 1.0, "plasma_energy_eV": 5.7, "root_mean_square_fermi_speed_1e6_m_per_s": 0.43, "coupling_weighted_logarithmic_mean_phonon_energy_meV": 14, "coupling_weighted_root_mean_square_phonon_energy_meV": 16, "lambda_times_mean_square_phonon_energy_meV2": 59, "phonon_energy_below_which_half_of_lambda_lies_meV": 14, "highest_phonon_energy_meV": 29}, "ground_state": {"method": "r²SCAN", "program": "dft", "energy_above_hull_meV_per_atom": 0, "magnetic_order": "none"}, "notes_on_the_results": {"notes": ["The values aren't for the structure given, but for the one to which it relaxes again in PBEsol without spin–orbit coupling, where its volume is 2.5% smaller.", "With an eighth of the points on the mesh for the Fermi surface, λ comes out 3% lower. The full mesh's density of states is within 3% of the converged one. The phonons' own mesh wasn't refined. At q = (0, 0, 0.5), q = (0, 1, 0.5) and q = (0.5, 0.5, 0) in the reciprocal axes of the cell that is given, where a distortion would double the primitive cell, the phonons are merely interpolated, so an instability there could be missed."]}, "run_times": {"this_property": ["PBEsol single point (4 atoms, 128 k-points): 7 s on 4 vCPUs (Intel Xeon).", "PBEsol relaxation (4 atoms, 600 k-points, 5 steps): 17 s on 4 vCPUs (Intel Xeon).", "PBEsol relaxation (4 atoms, 3,456 k-points, 5 steps): 13 s on 16 vCPUs (Intel Xeon).", "PBEsol+SOC DFPT electron–phonon coupling with its ground state, Boltzmann resistivity and Eliashberg equations (4 atoms, 648 k-points, 24-point q-mesh, 12,288-point fine k- and q-mesh): 1.8 h on 60 vCPUs (Intel Xeon).", "Together these used 105 vCPU-hours."]}}